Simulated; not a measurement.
{"formula": "ScO", "space_group": "Pmmn", "property": "phonon-limited electrical resistivity", "method": {"name": "Harmonic phonons and their coupling to the electrons by linear response in r²SCAN, without spin–orbit coupling, and then the Boltzmann equation, whose result our own script scales to the converged plasma energy", "program": "dft", "known_error": "In our tests it gave 0.35 to 1.6 times the measured resistivities of 37 compounds, and typically 0.85 times."}, "notes": ["The mesh of phonons stands for a supercell 12 Å wide. The electrons' smearing of 0.4 eV, with which the phonons were calculated, can hide a weak charge-density wave. For the sums over the Fermi surface, the phonons and their coupling were interpolated onto a much denser mesh.", "The resistivity that is given without an axis is the inverse of the conductivity's mean over directions, the mean free path is a mean too, and the plasma energy a root mean square.", "In our tests on 20 superconductors, λ in r²SCAN was typically 1.5 times the value inferred from experiment."], "caution": "Some of these results are doubtful; see the notes after them.", "values": {"resistivity_300K_microohm_cm": 41, "resistivity_by_axis_300K_microohm_cm": {"a": 25, "b": 95, "c": 44}, "resistivity_rise_300K_percent_per_K": 0.44, "resistivity_77K_microohm_cm": 2.9, "resistivity_of_8nm_wire_along_best_of_three_axes_300K_microohm_cm": 49, "current_weighted_mean_free_path_300K_nm": 8.7, "drude_lifetime_300K_fs": 22, "electronic_thermal_conductivity_by_wiedemann_franz_300K_W_per_m_K": 18, "plasma_energy_eV": 2.3, "plasma_energy_by_axis_eV": {"a": 2.8, "b": 1.5, "c": 2.4}, "root_mean_square_fermi_speed_1e6_m_per_s": 0.37, "states_of_both_spins_at_fermi_level_per_eV_per_atom": 0.21, "electron_phonon_coupling_lambda": 0.21, "transport_electron_phonon_coupling": 0.22, "phonon_energy_below_which_half_of_the_transport_coupling_lies_meV": 34, "phonon_energy_below_which_half_of_the_resistivity_at_77K_lies_meV": 22}, "structure": {"origin_choice": 2, "cell": {"a": 3.446, "b": 10.207, "c": 4.911}, "sites": [["Sc", "2a", 0.25, 0.25, 0.1835], ["Sc", "4e", 0.25, 0.5732, 0.273], ["O", "2b", 0.25, 0.75, 0.0457], ["O", "4e", 0.25, 0.1079, 0.49]], "relaxed_in": "r²SCAN", "starting_structure": "a calculated one from the Alexandria database"}, "ground_state": {"method": "r²SCAN", "program": "dft", "energy_above_hull_meV_per_atom": 76, "magnetic_order": "none"}, "notes_on_the_results": {"notes": ["In μΩ cm, the resistivity is 1207 times the transport coupling, λ_tr, over the square of the plasma energy in eV, times 0.84 for how fully 300 K excites the phonons, and times 0.98 for the rest: the current favours the states that scatter least, and the bands change within kT of the Fermi level. The rise with temperature and the value at 77 K are by Ziman's formula, which at 77 K lay 10 to 80% above the full Boltzmann equation in our tests.", "The wire is a square one along a, the best of three directions at right angles, whose walls scatter every electron diffusely. Wires in other directions may differ: in our two tests on cubic metals, they gave up to 7% more in NiAl, and about twice as much in ReO₃.", "The mean free path isn't scaled to the converged plasma energy, and its convergence with the mesh for the Fermi surface wasn't checked. With an eighth of the points on the mesh for the Fermi surface, the resistivity comes out within 1%, and the wire's differs by 2%. The full mesh's density of states is within 3% of the converged one. The phonons' own mesh wasn't refined. At q = (0, 0.5, 0), q = (0, 0.5, 0.5), q = (0.5, 0.5, 0) and q = (0.5, 0.5, 0.5) in the reciprocal axes of the cell that is given, where a distortion would double the primitive cell, the phonons are merely interpolated, so an instability there could be missed."]}, "run_times": {"this_property": ["r²SCAN single point, 2 runs (12 atoms): 6 s (60 k-points) and 44 s (528 k-points) on 4 vCPUs (Intel Xeon).", "r²SCAN relaxation (12 atoms, 216 k-points, 2 steps): 28 s on 4 vCPUs (Intel Xeon).", "r²SCAN DFPT electron–phonon coupling with its ground state, Boltzmann resistivity and Eliashberg equations (12 atoms, 216 k-points, 8-point q-mesh, 4,096-point fine k- and q-mesh): 59 min on 60 vCPUs (Intel Xeon).", "Together these used 59 vCPU-hours."]}}